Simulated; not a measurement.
{"formula": "BaMg2FeH8", "space_group": "P-3m1", "property": "Seebeck coefficient against doping and temperature", "of": {"carriers": "holes"}, "method": {"name": "Boltzmann equation at a constant relaxation time, on HSE06's bands with spin–orbit coupling, as our own script fitted them to its levels and r²SCAN's", "program": "The DFT code and BoltzTraP2 26.3.1", "known_error": "In our only tests with gaps over 1 eV in r²SCAN, on three oxides and TiCoSb, whose gaps reach 2.2 eV, it fell short of all 14 measured coefficients, typically by a third."}, "notes": ["BoltzTraP2 interpolated the bands from 106 k-points that symmetry leaves distinct, and misses further points near the edges by about 1 meV.", "Each mass is that of one parabolic band with as many holes and the same conductivity or Seebeck coefficient.", "The values without an axis are for grains of all orientations side by side.", "While one sign of carrier conducts, the coefficient depends on how the relaxation time changes with energy, and not on its length. The second set of values has scattering in proportion to the density of states, which in doped crystals missed measurements by more, nearly always falling short, and sometimes had the wrong sign.", "Doping only moves the Fermi level in the static crystal's bands, which is crude at 10²¹ per cm³. Phonon drag and polarons are left out, and whether the crystal can be so doped or so heated isn't calculated.", "The remaining notes are on the crystal's structure and ground state.", "The gap in r²SCAN is typically 20 to 30% too narrow, by our tests."], "caution": "Some of these results are doubtful; see the notes after them.", "structure": {"cell": {"a": 4.533, "c": 6.911}, "sites": [["Ba", "1a", 0, 0, 0], ["Mg", "2d", "1/3", "2/3", 0.389], ["Fe", "1b", 0, 0, 0.5], ["H", "2d", "1/3", "2/3", 0.1125], ["H", "6i", 0.1598, 0.8402, 0.6353]], "relaxed_in": "r²SCAN", "starting_structure": "a calculated one from the Materials Project"}, "values": {"net_doping_per_cm3": [1e+18, 1e+19, 1e+20, 1e+21], "seebeck_coefficient_microvolt_per_K": {"300 K": [796, 598, 400, 203], "600 K": [860, 661, 463, 265], "900 K": [899, 700, 502, 304]}, "seebeck_coefficient_with_scattering_by_density_of_states_microvolt_per_K": {"300 K": [757, 559, 361, 172], "600 K": [838, 640, 442, 246], "900 K": [890, 692, 494, 298]}, "seebeck_coefficient_by_axis_microvolt_per_K": {"a": {"300 K": [799, 601, 403, 213], "600 K": [899, 700, 502, 308], "900 K": [938, 739, 541, 343]}, "c": {"300 K": [794, 596, 397, 197], "600 K": [829, 631, 432, 231], "900 K": [855, 657, 458, 258]}}, "conductivity_over_relaxation_time_1e18_per_ohm_m_s": {"300 K": [0.0032, 0.032, 0.32, 3.0], "600 K": [0.0021, 0.021, 0.21, 2.0], "900 K": [0.0016, 0.016, 0.16, 1.6]}, "conductivity_over_relaxation_time_by_axis_1e18_per_ohm_m_s": {"a": {"300 K": [0.0018, 0.018, 0.17, 1.6], "600 K": [0.0014, 0.014, 0.14, 1.4], "900 K": [0.0013, 0.013, 0.13, 1.3]}, "c": {"300 K": [0.0062, 0.062, 0.62, 5.8], "600 K": [0.0036, 0.036, 0.36, 3.4], "900 K": [0.0023, 0.023, 0.23, 2.2]}}, "fermi_level_below_the_valence_band_top_eV": {"300 K": [-0.19, -0.13, -0.07, 0.0], "600 K": [-0.43, -0.31, -0.19, -0.06], "900 K": [-0.68, -0.5, -0.32, -0.14]}, "conductivity_mass_in_electron_masses": {"300 K": [8.7, 8.7, 8.8, 9.4], "600 K": [13, 13, 13, 14], "900 K": [17, 17, 17, 18]}, "seebeck_mass_in_electron_masses": {"300 K": [10, 10, 10, 9.8], "600 K": [8.5, 8.5, 8.5, 8.3], "900 K": [7.7, 7.7, 7.7, 7.6]}, "highest_power_factor_over_relaxation_time_1e10_W_per_m_K2_s": {"300 K": 12, "600 K": 14, "900 K": 15}, "doping_at_that_power_factor_per_cm3": {"300 K": 1e+21, "600 K": 1e+21, "900 K": 1e+21}, "seebeck_coefficient_at_that_power_factor_microvolt_per_K": {"300 K": 203, "600 K": 265, "900 K": 304}, "gap_of_these_bands_eV": 3.5}, "ground_state": {"method": "r²SCAN", "program": "dft", "energy_above_hull_meV_per_atom": 0, "magnetic_order": "none"}, "notes_on_the_results": {"notes": ["The holes are so heavy that they may hop rather than move in bands, which the calculation assumes.", "The bands are r²SCAN's, corrected by a fit to HSE06's own levels at 77 k-points. Near the edges the fit misses a point that is left out of it by about 8 meV, on average.", "The bands have a gap of 3.50 eV, against a gap of 1.92 eV in r²SCAN with spin–orbit coupling.", "Within 0.3 eV of their top, the valence bands have maxima at L (3 valleys), at L (3 valleys, 0.14 eV lower) and at H (2 valleys, 0.24 eV lower). Valleys with a barrier of under 15 meV between them count as one.", "The highest power factor is sought among the dopings of 10¹⁷ to 10²¹ per cm³ that give the coefficient the carriers' own sign, and leave the Fermi level within 0.5 eV of the gap. At 300, 600 and 900 K it is still rising at one of those limits."]}, "run_times": {"this_property": ["r²SCAN+SOC single point with band energies, 4 runs (12 atoms, 100 k-points): from 8 s (bands at 9 k-points) to 23 s (bands at 91 k-points) on 16 vCPUs (Intel Xeon), summing to 53 s.", "Gaussian-process model of a hybrid's correction to the bands, 4 runs: 1 s each on 4 vCPUs (AMD EPYC), summing to 4 s.", "HSE06+SOC single point with band energies, 3 runs (12 atoms, 48 k-points, light settings): from 86 s (bands at 28 k-points) to 96 s (bands at 20 k-points) on 16 vCPUs (Intel Xeon), summing to 4.6 min.", "BoltzTraP2, band interpolation and Boltzmann transport (12 atoms, 6 bands, 106 irreducible k-points): 5 s on 4 vCPUs (AMD EPYC).", "BoltzTraP2, band interpolation and search for valleys (12 atoms, 6 bands, 106 irreducible k-points): 3 s on 4 vCPUs (AMD EPYC).", "Together these used 88 vCPU-minutes."]}}